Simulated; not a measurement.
{"material": "amorphous Nb₀.₇Ba₀.₃O₂.₀₅ on Ge", "family": "amorphous insulators on silicon, germanium and other cubic channels", "design": {"channel": "Ge", "host": "Nb", "guest": "Ba", "share": 0.3, "nitrogen": 0}, "what": "one periodic stack of amorphous Nb₀.₇Ba₀.₃O₂.₀₅ and Ge(001), with two interfaces", "formula": "Ba12Nb28Ge88O98", "method": "A stack is periodic, with two abrupt interfaces on Ge(001), and has no native oxide, interlayer, hydrogen or fixed charge. The insulator has just enough extra anions to take the electrons of the faces' cut bonds. The insulator was melted and quenched between the faces by the learned potential PET-MAD, with every mass set to 25 u, under restraints that keep the channel whole, its back bonds free of anions, the anions apart and the film unpolarised. Then r²SCAN relaxed it for up to about eight steps at one k-point, with the channel's inner planes held, and lined up the two sides by the potentials at their atoms. The insulator's edges are medians over 6 cells of the glass alone, which PET-MAD quenched and r²SCAN relaxed. They are from PBE0 with 1/ε∞ of exact exchange, in one snapshot of PET-MAD's zero-point and 300 K vibrations. The channel's edges are HSE06's at r²SCAN's lattice, with the valence edge raised as spin–orbit coupling raises r²SCAN's. The code is our DFT code, but for the channel's lattice and spin–orbit shift and the glass's ε∞, which are VASP's.", "check_against_measurements": {"summary": "This method failed its check, against internal photoemission from one group on 12 channels and photoemission from seven groups on silicon. Between channels, a change in the insulator's conduction edge over the channel's valence edge was 0.68 eV off (root mean square), where 0.5 was allowed and predicting no change gives 0.70. A change of insulator was 0.69 eV off for electrons, against 0.64, and 0.87 for holes, against 0.92. Without silica, both were about twice as far off as predicting no change. Against internal photoemission, the conduction edges of insulators other than silica lay 0.5 eV too low on silicon, on average, and 0.5 eV too high on germanium. Barriers for holes were 0.7 eV too high on average, and Al₂O₃'s and HfO₂'s on silicon 0.9 to 2.3 eV too high. Nine of the alloy channels weren't compared, SiGe among them. The channel's gap, which the barrier for electrons subtracts, is unchecked, as are the density, the permittivity and the bonds.", "properties": {}}, "caveats": ["The potential feels no long-range field, and it sets where the ions near the interface end up, and so the interface's dipole. Melting eight pairs again in r²SCAN moved their mean barriers by up to 0.7 eV, and the standard errors leave that out.", "A stack has a gap if r²SCAN gives it over 0.3 eV at its one k-point. The others are averaged in, and the mean is unsound if they are the majority.", "By our own rule, a cell is partly crystallised if its cations' strongest Bragg peak is over half a perfect crystal's. Glassy ones have 0.15 to 0.4 of it, and some lie between.", "The hybrid's gaps of these glasses can miss those of real films by about 2 eV either way. Silica's is 9.9 eV against a measured 8.9 (Afanas'ev and Stesmans, 2000)."], "this_stack": {"electron_barrier_ev": 1.631, "hole_barrier_ev": 3.416, "r2scan_gap_at_one_k_point_ev": 0.739}, "mean_of_all_stacks": {"electron_barrier_ev": 1.734, "hole_barrier_ev": 3.314, "percent_with_a_gap": 100.0}, "partly_crystallised": false, "strongest_bragg_peak_of_the_cations": 0.22, "mean_atom_of_the_channel_faces": {"bonds_to_insulator_anions": 2.125, "bonds_to_insulator_cations": 0.0, "bonds_along_the_face": 0.0, "share_with_under_four_bonds": 0.0}, "largest_force_left_ev_angstrom": 0.303, "quench_ps": 13.8, "structure_from_learned_potential": {"lattice_angstrom": [[11.361, 0.0, 0.0], [0.0, 11.361, 0.0], [0.0, 0.0, 36.541]], "sites_fractional": [["Ge", 0.9833, 0.9647, 0.3871], ["Ge", 0.2777, 0.2635, 0.388], ["Ge", 0.0226, 0.5277, 0.3924], ["Ge", 0.2419, 0.7276, 0.3953], ["Ge", 0.5135, 0.0194, 0.3823], ["Ge", 0.7462, 0.1595, 0.4123], ["Ge", 0.4978, 0.4554, 0.3894], ["Ge", 0.7651, 0.7563, 0.3858], ["Ge", 0.1277, 0.3782, 0.354], ["Ge", 0.3755, 0.1286, 0.3455], ["Ge", 0.1337, 0.8608, 0.3513], ["Ge", 0.3834, 0.6141, 0.3551], ["Ge", 0.6488, 0.3452, 0.3533], ["Ge", 0.8692, 0.1239, 0.3554], ["Ge", 0.6282, 0.8736, 0.3479], ["Ge", 0.8785, 0.6151, 0.3491], ["Ge", 0.9982, 0.2525, 0.3151], ["Ge", 0.2467, 0.9968, 0.3116], ["Ge", 0.0003, 0.7478, 0.3113], ["Ge", 0.2513, 0.5015, 0.313], ["Ge", 0.5058, 0.2561, 0.3103], ["Ge", 0.7521, 0.0029, 0.3114], ["Ge", 0.4963, 0.746, 0.3128], ["Ge", 0.7428, 0.493, 0.3123], ["Ge", 0.125, 0.125, 0.272], ["Ge", 0.375, 0.375, 0.272], ["Ge", 0.125, 0.625, 0.272], ["Ge", 0.375, 0.875, 0.272], ["Ge", 0.625, 0.125, 0.272], ["Ge", 0.875, 0.375, 0.272], ["Ge", 0.625, 0.625, 0.272], ["Ge", 0.875, 0.875, 0.272], ["Ge", 0.0, 0.0, 0.2332], ["Ge", 0.25, 0.25, 0.2332], ["Ge", 0.0, 0.5, 0.2332], ["Ge", 0.25, 0.75, 0.2332], ["Ge", 0.5, 0.0, 0.2332], ["Ge", 0.75, 0.25, 0.2332], ["Ge", 0.5, 0.5, 0.2332], ["Ge", 0.75, 0.75, 0.2332], ["Ge", 0.125, 0.375, 0.1943], ["Ge", 0.375, 0.125, 0.1943], ["Ge", 0.125, 0.875, 0.1943], ["Ge", 0.375, 0.625, 0.1943], ["Ge", 0.625, 0.375, 0.1943], ["Ge", 0.875, 0.125, 0.1943], ["Ge", 0.625, 0.875, 0.1943], ["Ge", 0.875, 0.625, 0.1943], ["Ge", 0.0, 0.25, 0.1555], ["Ge", 0.25, 0.0, 0.1555], ["Ge", 0.0, 0.75, 0.1555], ["Ge", 0.25, 0.5, 0.1555], ["Ge", 0.5, 0.25, 0.1555], ["Ge", 0.75, 0.0, 0.1555], ["Ge", 0.5, 0.75, 0.1555], ["Ge", 0.75, 0.5, 0.1555], ["Ge", 0.125, 0.125, 0.1166], ["Ge", 0.375, 0.375, 0.1166], ["Ge", 0.125, 0.625, 0.1166], ["Ge", 0.375, 0.875, 0.1166], ["Ge", 0.625, 0.125, 0.1166], ["Ge", 0.875, 0.375, 0.1166], ["Ge", 0.625, 0.625, 0.1166], ["Ge", 0.875, 0.875, 0.1166], ["Ge", 0.9982, 0.0019, 0.0805], ["Ge", 0.2554, 0.2497, 0.0756], ["Ge", 0.9958, 0.5041, 0.0766], ["Ge", 0.255, 0.75, 0.0763], ["Ge", 0.4965, 0.0013, 0.0758], ["Ge", 0.7459, 0.2612, 0.0764], ["Ge", 0.4994, 0.503, 0.075], ["Ge", 0.7559, 0.7441, 0.0761], ["Ge", 0.1352, 0.3876, 0.0393], ["Ge", 0.3694, 0.1189, 0.0332], ["Ge", 0.1164, 0.8755, 0.0429], ["Ge", 0.3835, 0.6306, 0.0339], ["Ge", 0.6239, 0.3872, 0.0325], ["Ge", 0.8852, 0.1372, 0.0435], ["Ge", 0.6267, 0.8727, 0.0395], ["Ge", 0.8583, 0.6049, 0.0337], ["Ge", 0.0292, 0.2395, 0.0049], ["Ge", 0.2075, 0.01, 0.9992], ["Ge", 0.0109, 0.7323, 0.0051], ["Ge", 0.2323, 0.531, 0.9962], ["Ge", 0.5167, 0.2337, 0.9953], ["Ge", 0.7501, 0.02, 0.0087], ["Ge", 0.5221, 0.748, 0.994], ["Ge", 0.6893, 0.5184, 0.9785], ["O", 0.2199, 0.9329, 0.9581], ["O", 0.4378, 0.9479, 0.4177], ["O", 0.6285, 0.2046, 0.8838], ["O", 0.4305, 0.1928, 0.6692], ["Nb", 0.241, 0.9366, 0.7769], ["O", 0.8627, 0.8511, 0.4897], ["Nb", 0.3493, 0.7423, 0.7271], ["Nb", 0.6031, 0.3775, 0.903], ["O", 0.6731, 0.2893, 0.7466], ["Nb", 0.2288, 0.69, 0.5683], ["Nb", 0.1812, 0.4675, 0.9035], ["O", 0.4916, 0.2874, 0.8112], ["Ba", 0.7663, 0.96, 0.7075], ["O", 0.7875, 0.0476, 0.444], ["O", 0.2395, 0.5289, 0.8603], ["O", 0.7419, 0.5055, 0.4777], ["O", 0.6783, 0.7924, 0.6526], ["O", 0.2779, 0.8401, 0.8973], ["O", 0.6524, 0.6728, 0.977], ["O", 0.1964, 0.646, 0.6191], ["O", 0.034, 0.8797, 0.8941], ["O", 0.4584, 0.1819, 0.7516], ["O", 0.1191, 0.1311, 0.9839], ["O", 0.104, 0.9367, 0.8137], ["Ba", 0.7999, 0.8286, 0.9183], ["O", 0.346, 0.9255, 0.4972], ["O", 0.9328, 0.7882, 0.6941], ["Ba", 0.141, 0.097, 0.8789], ["O", 0.6889, 0.6345, 0.8094], ["O", 0.621, 0.6652, 0.5282], ["Nb", 0.0535, 0.7747, 0.7262], ["Nb", 0.8547, 0.3897, 0.4638], ["O", 0.3473, 0.9101, 0.7354], ["Ba", 0.2922, 0.0453, 0.5548], ["O", 0.2778, 0.7892, 0.4383], ["O", 0.9874, 0.8065, 0.9629], ["O", 0.3457, 0.9193, 0.8118], ["O", 0.6538, 0.0392, 0.7638], ["O", 0.4432, 0.9781, 0.6106], ["O", 0.793, 0.0175, 0.9618], ["O", 0.4404, 0.7865, 0.6786], ["O", 0.0082, 0.4684, 0.9026], ["Nb", 0.6698, 0.3896, 0.618], ["Nb", 0.8943, 0.3739, 0.9256], ["O", 0.88, 0.5074, 0.8121], ["O", 0.9393, 0.2399, 0.8916], ["Nb", 0.4326, 0.8588, 0.4619], ["O", 0.549, 0.5056, 0.4319], ["O", 0.1709, 0.3275, 0.5828], ["O", 0.7255, 0.7603, 0.7421], ["O", 0.4826, 0.7025, 0.4679], ["Ba", 0.4273, 0.5095, 0.8223], ["O", 0.6071, 0.5121, 0.8697], ["Ba", 0.0713, 0.7041, 0.8378], ["O", 0.0569, 0.9241, 0.7456], ["O", 0.283, 0.4285, 0.6495], ["O", 0.8445, 0.6585, 0.8726], ["O", 0.8717, 0.8631, 0.4052], ["Nb", 0.4318, 0.8912, 0.9086], ["Nb", 0.3107, 0.3692, 0.6013], ["O", 0.1871, 0.8429, 0.5624], ["O", 0.7466, 0.2882, 0.4387], ["O", 0.7753, 0.0553, 0.8938], ["O", 0.6258, 0.4523, 0.6611], ["O", 0.7961, 0.5288, 0.7372], ["Nb", 0.5813, 0.5692, 0.4791], ["Ba", 0.8866, 0.3286, 0.7639], ["Nb", 0.0939, 0.139, 0.4545], ["Ba", 0.4636, 0.3816, 0.7083], ["O", 0.3725, 0.6978, 0.5414], ["O", 0.2985, 0.371, 0.7692], ["O", 0.3546, 0.5068, 0.5775], ["Ba", 0.1015, 0.8166, 0.4879], ["O", 0.6395, 0.2227, 0.6192], ["O", 0.3248, 0.5783, 0.7053], ["O", 0.5256, 0.2291, 0.9466], ["O", 0.9758, 0.6823, 0.7638], ["O", 0.7434, 0.2828, 0.9361], ["Ba", 0.5727, 0.8606, 0.8017], ["O", 0.9716, 0.3129, 0.9662], ["O", 0.6395, 0.1274, 0.9939], ["O", 0.1281, 0.0943, 0.5006], ["O", 0.9529, 0.4858, 0.4336], ["O", 0.9061, 0.3601, 0.5091], ["O", 0.5715, 0.9901, 0.9306], ["Ba", 0.989, 0.4474, 0.5646], ["Nb", 0.5062, 0.1222, 0.6334], ["Nb", 0.6147, 0.1858, 0.7802], ["O", 0.8534, 0.8683, 0.7988], ["O", 0.3778, 0.3675, 0.4056], ["O", 0.2603, 0.4849, 0.9513], ["Nb", 0.8103, 0.186, 0.8635], ["O", 0.2128, 0.7567, 0.7633], ["O", 0.4566, 0.3391, 0.883], ["Nb", 0.7704, 0.544, 0.8482], ["O", 0.2244, 0.1069, 0.77], ["O", 0.0501, 0.9942, 0.4312], ["O", 0.5245, 0.8232, 0.8761], ["O", 0.815, 0.5065, 0.9495], ["Nb", 0.754, 0.8884, 0.4573], ["O", 0.4022, 0.2298, 0.5954], ["O", 0.3062, 0.1929, 0.8361], ["O", 0.7452, 0.2321, 0.8163], ["O", 0.0614, 0.5332, 0.6809], ["O", 0.182, 0.7414, 0.6924], ["O", 0.3962, 0.0576, 0.8911], ["O", 0.4941, 0.4913, 0.5116], ["O", 0.544, 0.0783, 0.8282], ["O", 0.5937, 0.0048, 0.6599], ["Nb", 0.2039, 0.579, 0.6676], ["O", 0.7789, 0.3851, 0.877], ["Nb", 0.1295, 0.8099, 0.9272], ["O", 0.5954, 0.1323, 0.4042], ["Nb", 0.8036, 0.6521, 0.7682], ["O", 0.1179, 0.6391, 0.4106], ["O", 0.1185, 0.6218, 0.5396], ["O", 0.1408, 0.6567, 0.9888], ["Nb", 0.952, 0.9914, 0.7932], ["O", 0.5797, 0.4669, 0.9458], ["O", 0.5983, 0.9066, 0.4751], ["O", 0.1923, 0.3127, 0.8988], ["O", 0.5904, 0.4775, 0.5829], ["O", 0.4511, 0.6906, 0.7609], ["Ba", 0.8109, 0.6101, 0.6699], ["Nb", 0.508, 0.6141, 0.5598], ["O", 0.1281, 0.6601, 0.911], ["Nb", 0.5322, 0.8414, 0.6409], ["O", 0.5139, 0.7223, 0.6011], ["Nb", 0.4589, 0.1735, 0.859], ["O", 0.4538, 0.8034, 0.9545], ["O", 0.2283, 0.1938, 0.4289], ["O", 0.9241, 0.0948, 0.8357], ["O", 0.7101, 0.7401, 0.4313], ["Nb", 0.6691, 0.1158, 0.9355], ["O", 0.9048, 0.096, 0.7579], ["Nb", 0.3376, 0.2253, 0.7835], ["O", 0.8239, 0.4341, 0.6149], ["O", 0.9794, 0.2479, 0.4488]]}, "structure_after_r2scan": {"lattice_angstrom": [[11.361, 0.0, 0.0], [0.0, 11.361, 0.0], [0.0, 0.0, 36.541]], "sites_fractional": [["Ge", 0.9861, 0.9592, 0.3856], ["Ge", 0.2752, 0.2599, 0.3858], ["Ge", 0.0214, 0.524, 0.3913], ["Ge", 0.2424, 0.7199, 0.3926], ["Ge", 0.5151, 0.0152, 0.3825], ["Ge", 0.7479, 0.1533, 0.411], ["Ge", 0.4978, 0.4484, 0.3873], ["Ge", 0.7672, 0.7562, 0.3824], ["Ge", 0.1265, 0.3756, 0.3532], ["Ge", 0.3769, 0.1235, 0.3454], ["Ge", 0.1356, 0.8577, 0.35], ["Ge", 0.3865, 0.6099, 0.3541], ["Ge", 0.6527, 0.3423, 0.3523], ["Ge", 0.8731, 0.1187, 0.3556], ["Ge", 0.6286, 0.8729, 0.3469], ["Ge", 0.8783, 0.6116, 0.3482], ["Ge", 0.9967, 0.2509, 0.3143], ["Ge", 0.2467, 0.996, 0.3106], ["Ge", 0.9996, 0.7461, 0.3105], ["Ge", 0.2511, 0.5003, 0.3123], ["Ge", 0.5057, 0.2549, 0.31], ["Ge", 0.7529, 0.003, 0.3108], ["Ge", 0.4957, 0.7454, 0.3117], ["Ge", 0.741, 0.4915, 0.311], ["Ge", 0.125, 0.125, 0.272], ["Ge", 0.375, 0.375, 0.272], ["Ge", 0.125, 0.625, 0.272], ["Ge", 0.375, 0.875, 0.272], ["Ge", 0.625, 0.125, 0.272], ["Ge", 0.875, 0.375, 0.272], ["Ge", 0.625, 0.625, 0.272], ["Ge", 0.875, 0.875, 0.272], ["Ge", 0.0, 0.0, 0.2332], ["Ge", 0.25, 0.25, 0.2332], ["Ge", 0.0, 0.5, 0.2332], ["Ge", 0.25, 0.75, 0.2332], ["Ge", 0.5, 0.0, 0.2332], ["Ge", 0.75, 0.25, 0.2332], ["Ge", 0.5, 0.5, 0.2332], ["Ge", 0.75, 0.75, 0.2332], ["Ge", 0.125, 0.375, 0.1943], ["Ge", 0.375, 0.125, 0.1943], ["Ge", 0.125, 0.875, 0.1943], ["Ge", 0.375, 0.625, 0.1943], ["Ge", 0.625, 0.375, 0.1943], ["Ge", 0.875, 0.125, 0.1943], ["Ge", 0.625, 0.875, 0.1943], ["Ge", 0.875, 0.625, 0.1943], ["Ge", 0.0, 0.25, 0.1555], ["Ge", 0.25, 0.0, 0.1555], ["Ge", 0.0, 0.75, 0.1555], ["Ge", 0.25, 0.5, 0.1555], ["Ge", 0.5, 0.25, 0.1555], ["Ge", 0.75, 0.0, 0.1555], ["Ge", 0.5, 0.75, 0.1555], ["Ge", 0.75, 0.5, 0.1555], ["Ge", 0.125, 0.125, 0.1166], ["Ge", 0.375, 0.375, 0.1166], ["Ge", 0.125, 0.625, 0.1166], ["Ge", 0.375, 0.875, 0.1166], ["Ge", 0.625, 0.125, 0.1166], ["Ge", 0.875, 0.375, 0.1166], ["Ge", 0.625, 0.625, 0.1166], ["Ge", 0.875, 0.875, 0.1166], ["Ge", 0.9997, 0.0015, 0.0807], ["Ge", 0.2526, 0.2494, 0.0754], ["Ge", 0.9958, 0.5014, 0.0768], ["Ge", 0.2549, 0.7494, 0.0772], ["Ge", 0.495, 0.0011, 0.0762], ["Ge", 0.7472, 0.2591, 0.0765], ["Ge", 0.4994, 0.5002, 0.0763], ["Ge", 0.7565, 0.7419, 0.0769], ["Ge", 0.1289, 0.3828, 0.0375], ["Ge", 0.3633, 0.1145, 0.033], ["Ge", 0.1178, 0.874, 0.0433], ["Ge", 0.3792, 0.6241, 0.0358], ["Ge", 0.6211, 0.3825, 0.0336], ["Ge", 0.8847, 0.1335, 0.0428], ["Ge", 0.6245, 0.8689, 0.0408], ["Ge", 0.8565, 0.6002, 0.0342], ["Ge", 0.0253, 0.2315, 0.0023], ["Ge", 0.206, 0.0021, 0.9977], ["Ge", 0.009, 0.7298, 0.0085], ["Ge", 0.2278, 0.5305, 0.9963], ["Ge", 0.5106, 0.2308, 0.9981], ["Ge", 0.7434, 0.0176, 0.0109], ["Ge", 0.5201, 0.7373, 0.998], ["Ge", 0.6857, 0.5076, 0.9804], ["O", 0.2156, 0.9269, 0.9556], ["O", 0.4477, 0.9476, 0.4203], ["O", 0.6096, 0.1813, 0.8865], ["O", 0.3974, 0.1564, 0.6695], ["Nb", 0.2061, 0.8919, 0.7784], ["O", 0.8647, 0.8391, 0.4871], ["Nb", 0.3133, 0.7009, 0.7274], ["Nb", 0.5836, 0.3585, 0.9062], ["O", 0.6368, 0.2472, 0.7485], ["Nb", 0.2054, 0.6559, 0.5655], ["Nb", 0.1605, 0.4552, 0.9058], ["O", 0.4567, 0.2523, 0.8134], ["Ba", 0.727, 0.9185, 0.7086], ["O", 0.779, 0.0378, 0.4424], ["O", 0.2163, 0.5076, 0.8617], ["O", 0.7351, 0.4938, 0.4777], ["O", 0.6381, 0.7529, 0.6506], ["O", 0.2685, 0.7964, 0.9023], ["O", 0.647, 0.662, 0.9784], ["O", 0.1642, 0.6107, 0.6163], ["O", 0.0264, 0.8598, 0.8974], ["O", 0.418, 0.1412, 0.7556], ["O", 0.1149, 0.1216, 0.9814], ["O", 0.0635, 0.8769, 0.8115], ["Ba", 0.7838, 0.8043, 0.9258], ["O", 0.3451, 0.9044, 0.497], ["O", 0.9, 0.7541, 0.6912], ["Ba", 0.1218, 0.0873, 0.8953], ["O", 0.6458, 0.6049, 0.8082], ["O", 0.6, 0.6345, 0.5313], ["Nb", 0.0179, 0.7378, 0.724], ["Nb", 0.8548, 0.3836, 0.4629], ["O", 0.3058, 0.8706, 0.7356], ["Ba", 0.2716, 0.0195, 0.554], ["O", 0.2843, 0.7799, 0.4352], ["O", 0.9785, 0.8016, 0.9662], ["O", 0.3124, 0.8688, 0.8127], ["O", 0.6138, 0.9992, 0.766], ["O", 0.4139, 0.9443, 0.6098], ["O", 0.7778, 0.0057, 0.9636], ["O", 0.4012, 0.7484, 0.6782], ["O", 0.9869, 0.4432, 0.8975], ["Nb", 0.6319, 0.3526, 0.6189], ["Nb", 0.8734, 0.3568, 0.9239], ["O", 0.842, 0.493, 0.8142], ["O", 0.9035, 0.2164, 0.8867], ["Nb", 0.4358, 0.8452, 0.4615], ["O", 0.5453, 0.4909, 0.4314], ["O", 0.1422, 0.2903, 0.5841], ["O", 0.6925, 0.711, 0.7376], ["O", 0.485, 0.6875, 0.4676], ["Ba", 0.3982, 0.4783, 0.8226], ["O", 0.5696, 0.4927, 0.8707], ["Ba", 0.031, 0.6635, 0.8408], ["O", 0.0215, 0.8868, 0.7437], ["O", 0.2596, 0.3989, 0.6479], ["O", 0.8022, 0.6538, 0.8721], ["O", 0.8741, 0.859, 0.403], ["Nb", 0.4115, 0.8724, 0.9145], ["Nb", 0.2833, 0.3375, 0.6], ["O", 0.1711, 0.8111, 0.5592], ["O", 0.7483, 0.2824, 0.4375], ["O", 0.7448, 0.0184, 0.897], ["O", 0.5879, 0.4114, 0.6626], ["O", 0.7586, 0.4814, 0.7394], ["Nb", 0.5721, 0.5479, 0.4791], ["Ba", 0.8509, 0.2909, 0.7675], ["Nb", 0.0938, 0.1336, 0.4531], ["Ba", 0.4215, 0.3408, 0.7097], ["O", 0.3468, 0.6597, 0.5364], ["O", 0.2551, 0.3284, 0.7728], ["O", 0.3161, 0.475, 0.5736], ["Ba", 0.0985, 0.7977, 0.4831], ["O", 0.611, 0.184, 0.6204], ["O", 0.2885, 0.5409, 0.705], ["O", 0.5123, 0.2244, 0.9491], ["O", 0.9378, 0.6411, 0.7594], ["O", 0.7278, 0.2673, 0.9371], ["Ba", 0.5409, 0.8263, 0.8069], ["O", 0.9645, 0.2906, 0.9613], ["O", 0.633, 0.1249, 0.9961], ["O", 0.1277, 0.0871, 0.4989], ["O", 0.9516, 0.4826, 0.4329], ["O", 0.9037, 0.3512, 0.5082], ["O", 0.5411, 0.9835, 0.9385], ["Ba", 0.9651, 0.4233, 0.5686], ["Nb", 0.4769, 0.0853, 0.6343], ["Nb", 0.576, 0.1462, 0.7822], ["O", 0.8123, 0.8247, 0.7944], ["O", 0.3728, 0.3668, 0.4026], ["O", 0.2519, 0.4848, 0.9511], ["Nb", 0.7826, 0.1372, 0.8626], ["O", 0.176, 0.7125, 0.762], ["O", 0.437, 0.3127, 0.885], ["Nb", 0.7296, 0.5326, 0.8501], ["O", 0.1876, 0.0638, 0.776], ["O", 0.0511, 0.9881, 0.4298], ["O", 0.5127, 0.8152, 0.8824], ["O", 0.8104, 0.4913, 0.9508], ["Nb", 0.7524, 0.8782, 0.4559], ["O", 0.3765, 0.1993, 0.5956], ["O", 0.2756, 0.1608, 0.8415], ["O", 0.7133, 0.1956, 0.8179], ["O", 0.0291, 0.4932, 0.6754], ["O", 0.1466, 0.7039, 0.6904], ["O", 0.3701, 0.0349, 0.895], ["O", 0.4778, 0.465, 0.5093], ["O", 0.5192, 0.0492, 0.8328], ["O", 0.5559, 0.9653, 0.6612], ["Nb", 0.171, 0.5466, 0.6649], ["O", 0.7485, 0.3871, 0.8811], ["Nb", 0.1169, 0.7837, 0.9299], ["O", 0.5965, 0.1353, 0.4008], ["Nb", 0.7673, 0.6109, 0.7679], ["O", 0.1158, 0.6377, 0.4091], ["O", 0.0921, 0.5929, 0.5376], ["O", 0.1396, 0.6601, 0.9881], ["Nb", 0.9167, 0.9441, 0.7918], ["O", 0.5742, 0.4567, 0.9473], ["O", 0.6007, 0.8898, 0.4766], ["O", 0.1767, 0.2996, 0.9055], ["O", 0.5454, 0.4388, 0.5847], ["O", 0.4167, 0.6531, 0.7612], ["Ba", 0.7666, 0.5742, 0.6723], ["Nb", 0.4773, 0.5782, 0.558], ["O", 0.0933, 0.6343, 0.9131], ["Nb", 0.4917, 0.8027, 0.64], ["O", 0.4661, 0.686, 0.6003], ["Nb", 0.434, 0.1501, 0.8626], ["O", 0.4422, 0.7861, 0.9596], ["O", 0.2257, 0.1901, 0.4269], ["O", 0.8858, 0.0386, 0.8361], ["O", 0.707, 0.7382, 0.4271], ["Nb", 0.6489, 0.0992, 0.9383], ["O", 0.8688, 0.0567, 0.7589], ["Nb", 0.2982, 0.1857, 0.7885], ["O", 0.7834, 0.4035, 0.6153], ["O", 0.978, 0.2419, 0.4475]]}, "definitions": "The barrier for holes is the channel's valence edge less the insulator's, and that for electrons is the insulator's conduction edge less the channel's. By our own rule, the glass's valence edge passes over one filled level for every 20 anions, which in oxides usually puts it 0.2 to 0.7 eV under the highest, and with nitrogen can put it further. Its conduction edge passes over up to as many empty levels that are spread over fewer than ten atoms.", "run_times": ["r²SCAN and HSE06 on the channel's crystal in our DFT code (8 atoms): 44 s on 16 vCPUs (Intel Xeon).", "melt, quench and vibrations of the glass with PET-MAD, 6 runs (97 atoms): 1,991 to 2,211 s each on 4 vCPUs (AMD EPYC).", "r²SCAN relaxation of the glass in our DFT code, 6 runs (97 atoms): 237 to 617 s each on 16 vCPUs (AMD EPYC, Intel Xeon).", "levels of the glass in our DFT code, once with HSE06 and twice with dielectric-dependent PBE0, 6 runs (97 atoms): 329 to 655 s each on 16 vCPUs (AMD EPYC, Intel Xeon).", "melt and quench of the insulator on the channel with PET-MAD, 10 runs (226 atoms): 561 to 2,130 s each on 16 vCPUs (AMD EPYC, Intel Xeon).", "r²SCAN relaxation of the stack in our DFT code, 10 runs (226 atoms): 341 to 716 s each on 16 vCPUs (AMD EPYC, Intel Xeon)."]}